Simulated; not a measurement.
{"formula": "Ti5WC5", "space_group": "C2/m", "property": "optical response and colour of a metal", "method": {"name": "r²SCAN", "program": "dft", "known_error": "In our tests on 21 metals, its reflectance near 633 nm missed the measured one by 4 percentage points in the median, but by 19 to 28 in copper, TiN and AuAl₂, and in an earlier test by 38 in VN."}, "notes": ["The spectrum is that of independent particles, without local fields or spin–orbit coupling. The free electrons' damping isn't calculated, but taken as 0.1 eV. The transitions between bands are smeared by 0.1 eV, and their lifetimes, which would smooth peaks and dips, are left out.", "A reflectance is a flat surface's at normal incidence, and the colour is that of its mirror reflection in daylight. They and ε are means over polarisations. The film is free-standing and has that mean ε, and the sunlight is AM1.5G. The sphere is far smaller than the wavelength, and a value for a range is a mean over photon energy.", "The lowest plasmon is taken as the first energy at which ε₁ rises through zero with an ε₂ under 2, or under 5 if that zero is sharp. The strongest peak of energy loss can lie far higher. Over 8 eV ε₁ often grazes zero, so the plasmon can be many eV wide, and another zero could have counted. Its energy hasn't been tested against measurement."], "values": {"unscreened_plasma_energy_of_free_electrons_eV": 3.76, "least_unscreened_plasma_energy_over_polarisations_eV": 3.35, "polarisation_of_plasmon_and_onset": "in the direction in which the crystal conducts best", "lowest_plasmon_eV": 22.84, "interband_onset_eV": null, "reflectance_percent": {"450 nm": 43, "550 nm": 46, "633 nm": 53, "650 nm": 53}, "permittivity_at_633_nm": {"ε1": -0.48, "ε2": 18}, "interband_ε2": {"0.5 eV": 48, "0.75 eV": 37, "1 eV": 31, "1.25 eV": 26, "1.5 eV": 26, "2 eV": 17, "3 eV": 14, "5 eV": 10}, "plasmonic_quality_−ε1/ε2_at_633_nm": 0.03, "colour_CIELAB": {"L*": 74, "a*": 5, "b*": 5, "C*": 6}, "sunlight_absorbed_by_an_opaque_piece_percent": 46, "daylight_through_a_10_nm_film_percent": 30, "width_of_hyperbolic_range_eV": 0.0, "absorption_of_a_small_sphere_in_water_um2_per_um3": {"400 to 700 nm": 15, "700 to 1350 nm": 5.2}, "mean_interband_ε2_from_800_to_2500_nm": 33}, "structure": {"cell": {"a": 9.675, "b": 4.313, "c": 6.113, "beta": 108.5}, "sites": [["Ti", "2a", 0, 0, 0], ["Ti", "4i", 0.3202, 0, 0.1687], ["Ti", "4i", 0.3293, 0, 0.6536], ["W", "2c", 0, 0, 0.5], ["C", "2d", 0, 0.5, 0.5], ["C", "4i", 0.1661, 0, 0.8353], ["C", "4i", 0.1672, 0, 0.3326]], "relaxed_in": "r²SCAN", "starting_structure": "a calculated one from the Alexandria database"}, "ground_state": {"method": "r²SCAN", "program": "dft", "energy_above_hull_meV_per_atom": 73, "magnetic_order": "none"}, "notes_on_the_results": {"notes": ["The free electrons' plasma energy is 3.76 eV (4.0 at 5° from c, 3.8 along b and 3.4 nearly perpendicular to the bc plane). The plasmon is given for light polarised in the direction in which the crystal conducts best. That polarisation's ε₁ first rises through zero at 1.34 eV, but with an ε₂ of 26 that is too damped to count as a plasmon. The lowest zero that is sharp, or has little loss, is the plasmon at 22.84 eV.", "For light polarised in the direction in which the crystal conducts best, the ε₂ of the transitions between bands is already over 1 at 0.3 eV, the lowest energy that is looked at, so no onset is given. A clear window, in which it stays under 1 just above the plasmon, is looked for only where the plasmon lies under 5 eV.", "At 633 nm, by axis, ε is −1.2 + 18i at 47° from c, −1.1 + 19i along b and 0.87 + 17i at 29° from a. Depending on the polarisation, the reflectance runs from 50 to 54%, a contrast of 3 points by the unrounded values.", "The absorption of a small sphere of it in water has no strong, clear peak between 0.5 and 5 eV, but rises to 42 μm² per μm³ by 5 eV. The sphere's plasmon needs ε₁ near −3.5 and a small ε₂.", "From 0.45 eV to 1.36 eV, ε₁ is negative for one polarisation and positive for another, and that is the widest of several such stretches. But to count as hyperbolic it has to be larger in size than ε₂ in both, and no such range is 0.05 eV wide. Within that stretch it comes nearest at 0.88 eV, where ε is −6.7 + 33i at 7° from c and 4.4 + 42i nearly perpendicular to the bc plane."]}, "run_times": {"this_property": ["r²SCAN single point with independent-particle optics (11 atoms, 480 k-points, 240-point k-mesh for the optics, 120 bands, k·p interpolation between the k-points): 35 s on 16 vCPUs (AMD EPYC)."]}}